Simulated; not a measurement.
{"formula": "Ba2LaSbO6", "space_group": "R-3", "property": "dielectric response", "method": {"name": "r²SCAN perturbation theory, at 0 K", "program": "dft", "known_error": "In our tests against measurements, in r²SCAN, electronic permittivities of main-group and closed-shell compounds were typically 4% too high (65 crystals), and static ones from 20 to 40 were 16% off (20, mostly measured at room temperature)."}, "notes": ["The indices and the reflectance, at normal incidence, hold well below the gap and above the vibrations, and the polarisability is by Clausius and Mossotti's relation. A single permittivity is a mean over directions, and the single index and the reflectance follow from the mean electronic permittivity. The principal indices are listed lowest first, and the birefringence is their spread.", "Tensors have x along a and y in the plane of a and b, and a Born tensor is that of the atom at its site's listed position, with a row for each direction of the field.", "The listed frequencies are harmonic, at Γ and transverse, with each degenerate set given once. Stability away from Γ wasn't calculated.", "The values leave out spin–orbit coupling.", "The remaining notes are on the crystal's structure and ground state.", "The gap in r²SCAN is typically 20 to 30% too narrow, by our tests."], "values": {"static_permittivity": 22.4, "electronic_permittivity": 4.01, "ionic_permittivity": 18.4, "refractive_index": 2.0, "principal_refractive_indices": [1.989, 2.011, 2.011], "birefringence": 0.021, "reflectance_below_the_gap": 0.112, "electronic_polarisability_Å3_per_formula_unit": 19.3, "static_permittivity_tensor": [[20.3, 0, 0], [0, 20.3, 0], [0, 0, 26.5]], "electronic_permittivity_tensor": [[4.04, 0, 0], [0, 4.04, 0], [0, 0, 3.96]], "born_charges_e": [{"site": "Ba", "mean": 2.69, "tensor": [[2.74, 0, 0], [0, 2.74, 0], [0, 0, 2.58]]}, {"site": "La", "mean": 4.37, "tensor": [[4.46, -0.17, 0], [0.17, 4.46, 0], [0, 0, 4.2]]}, {"site": "Sb", "mean": 5.05, "tensor": [[5.02, 0.13, 0], [-0.13, 5.02, 0], [0, 0, 5.1]]}, {"site": "O", "mean": -2.47, "tensor": [[-2.7, -0.42, 0.61], [-0.43, -2.28, 0.39], [0.64, 0.36, -2.41]]}], "infrared_active_frequencies_cm-1": [91, 111, 174, 181, 223, 267, 317, 326, 571, 577], "permittivity_that_each_adds": [4.56, 4.33, 1.78, 3.95, 0.12, 0.08, 0.73, 1.79, 0.36, 0.67], "other_optical_frequencies_cm-1": [38, 87, 108, 161, 352, 366, 526, 721], "highest_polar_longitudinal_frequency_cm-1": 680}, "measured": ["Measured: static permittivity 15.8 (polycrystal, resonant modes of a filled microwave cavity)."], "structure": {"cell": {"a": 6.14, "c": 14.85}, "sites": [["Ba", "6c", 0, 0, 0.2519], ["La", "3a", 0, 0, 0], ["Sb", "3b", 0, 0, 0.5], ["O", "18f", 0.031, 0.4664, 0.2441]], "relaxed_in": "r²SCAN", "starting_structure": "a calculated one from the Materials Project"}, "ground_state": {"method": "r²SCAN", "program": "dft", "energy_above_hull_meV_per_atom": 0, "magnetic_order": "none"}, "notes_on_the_results": {"notes": ["Of the 18.4 that the ions add to the mean permittivity, 4.56 comes from the vibration at 91 cm⁻¹ (kinetic energy 54% Ba, 23% O and 14% Sb), 4.33 from that at 111 cm⁻¹ (55% Ba, 17% O, 16% Sb and 12% La) and 3.95 from that at 181 cm⁻¹ (61% La and 29% O). The polar vibrations' mean frequency, weighted by what each adds and taken over inverse squares, is 128 cm⁻¹.", "The lowest optical vibration's kinetic energy is 89% O and 11% Ba, and the highest one's 100% O.", "The structure's symmetry forbids piezoelectricity."]}, "run_times": {"this_property": ["r²SCAN DFPT Γ-point phonons, permittivity and Born charges with their ground state (10 atoms, 4×4×4 k-mesh, 4×4×4 k-mesh for the field's response in a reduced basis): 2.0 min on 16 vCPUs (AMD EPYC)."]}}